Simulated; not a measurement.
{"material": "amorphous Si₀.₇Be₀.₃O₁.₇ on monolayer MoS₂", "family": "amorphous insulators on monolayer channels", "design": {"channel": "MoS2", "host": "Si", "guest": "Be", "share": 0.3, "nitrogen": 0}, "what": "one periodic stack of amorphous Si₀.₇Be₀.₃O₁.₇ and monolayer MoS₂, with two interfaces", "formula": "Be15Mo12H8O89S24Si35", "method": "A stack is periodic, with one perfect trigonal prismatic sheet of 12 formula units between the two faces of a film of the insulator. The film was melted and quenched alone by the learned potential PET-MAD, with every mass set to 25 u, and four hydrogens on each face, which extra anions balance (two H₂O in an oxide). Restraints kept it within 21 Å, the anions apart, and each hydrogen on an anion near its face. That potential, with D3's dispersion, laid the sheet on the film and set the stack's height. Then r²SCAN+rVV10 relaxed its atoms for up to about eight steps at Γ, and r²SCAN at one other k-point lined up the sheet and the film's middle by the potentials at their atoms. The insulator's edges are medians over 6 cells of the glass alone, which PET-MAD quenched and r²SCAN relaxed. They are from PBE0 with 1/ε∞ of exact exchange, in one snapshot of PET-MAD's zero-point and 300 K vibrations. The sheet is cut from the 2H crystal, as r²SCAN+rVV10 relaxes that. Its edges are the free sheet's in HSE06, each moved as spin–orbit coupling moves r²SCAN's. The code is our DFT code, but for the crystal, the spin–orbit shifts and the glass's ε∞, which are VASP's.", "check_against_measurements": {"summary": "This method failed its check, against 20 barriers for holes by photoemission on MoS₂ and WS₂ of one or more layers. A change of insulator was 1.31 eV off (root mean square), where 0.5 was allowed and predicting no change gives 1.28. The values were 1.0 eV off, and the worst, one each of TiO₂ and ZnO, 2.5 eV. Three changes of channel on silica were 0.95 eV off, against 0.57. Six conduction edges by internal photoemission were from 0.4 eV too low to 1.4 eV too high. These figures are from before hydrogen was tethered to the anions in the melt. The channel's gap, which the barrier for electrons subtracts, is unchecked, as are the density, the permittivity and the bonds.", "properties": {}}, "caveats": ["The barriers rest on the dipoles of the film's faces, which the potential and the assumed amount of hydrogen set, and the standard errors leave that out. The potential feels no long-range field, and nothing keeps a film unpolarised. So a stack's barriers are for the film's middle, between faces whose own can differ by 2 eV. An insulator that is grown on a sheet may meet it quite differently, and its screening of the sheet's gap isn't included.", "A stack has a gap if r²SCAN gives it over 0.3 eV at its one k-point. The others are averaged in, and the mean is unsound if they are the majority.", "By our own rule, a cell is partly crystallised if its cations' strongest Bragg peak is over half a perfect crystal's. Glassy ones have 0.15 to 0.4 of it, and some lie between.", "The hybrid's gaps of these glasses can miss those of real films by about 2 eV either way. Silica's is 9.9 eV against a measured 8.9 (Afanas'ev and Stesmans, 2000).", "The quick quench leaves defects in some films, such as molecules of water, or silicon with under four anions."], "against_photoemission": "This very pair wasn't compared. In the check's SiO₂ on monolayer MoS₂, the insulator's conduction edge over the channel's valence edge is 1.41 eV above one group's measured value. In the check's SiO₂ on multilayer MoS₂, the insulator's conduction edge over the channel's valence edge is 0.97 eV above one group's measured value. This design may miss by another amount.", "this_stack": {"electron_barrier_ev": 2.788, "hole_barrier_ev": 4.17, "r2scan_gap_at_one_k_point_ev": 2.134}, "mean_of_all_stacks": {"electron_barrier_ev": 3.12, "hole_barrier_ev": 3.838, "percent_with_a_gap": 87.5}, "partly_crystallised": false, "strongest_bragg_peak_of_the_cations": 0.205, "closest_pair_across_without_hydrogen": {"atoms": "S–O", "angstrom": 2.79}, "hydrogens_on_no_anion": 0, "oxygens_with_two_or_more_hydrogens": 1, "silicons_with_under_four_anions": 0, "quench_ps": 13.8, "structure_from_learned_potential": {"lattice_angstrom": [[11.0, 0.0, 0.0], [-5.5, 9.526, 0.0], [0.0, 0.0, 27.481]], "sites_fractional": [["Mo", 0.1463, 0.6616, 0.0603], ["S", 0.8138, 0.3293, 0.0033], ["S", 0.8132, 0.3281, 0.1164], ["Mo", 0.3131, 0.9954, 0.0603], ["S", 0.98, 0.6619, 0.004], ["S", 0.9796, 0.6615, 0.1173], ["Mo", 0.1468, 0.1614, 0.06], ["S", 0.813, 0.8285, 0.0039], ["S", 0.8116, 0.8283, 0.1167], ["Mo", 0.3114, 0.4933, 0.0589], ["S", 0.9799, 0.1616, 0.0034], ["S", 0.98, 0.1624, 0.1165], ["Mo", 0.478, 0.8279, 0.0595], ["S", 0.1454, 0.4956, 0.003], ["S", 0.1472, 0.4947, 0.1163], ["Mo", 0.4796, 0.3276, 0.0596], ["S", 0.1469, 0.9948, 0.0039], ["S", 0.1466, 0.9959, 0.117], ["Mo", 0.6454, 0.6607, 0.0599], ["S", 0.3127, 0.3264, 0.0029], ["S", 0.3135, 0.3288, 0.116], ["Mo", 0.8125, 0.9954, 0.06], ["S", 0.4792, 0.6612, 0.0028], ["S", 0.4764, 0.6589, 0.1151], ["Mo", 0.6461, 0.1622, 0.0595], ["S", 0.3108, 0.8287, 0.0038], ["S", 0.3132, 0.8287, 0.1166], ["Mo", 0.8135, 0.4949, 0.0603], ["S", 0.4789, 0.1608, 0.0032], ["S", 0.4806, 0.1628, 0.1164], ["Mo", 0.9801, 0.8284, 0.0605], ["S", 0.6472, 0.4948, 0.0034], ["S", 0.6458, 0.4946, 0.1165], ["Mo", 0.9801, 0.3288, 0.0598], ["S", 0.646, 0.9951, 0.0031], ["S", 0.6452, 0.9958, 0.1159], ["O", 0.1506, 0.4681, 0.7144], ["O", 0.5461, 0.9555, 0.8246], ["O", 0.8916, 0.926, 0.6512], ["O", 0.7177, 0.6001, 0.3234], ["Be", 0.2124, 0.146, 0.712], ["Si", 0.4078, 0.9213, 0.2673], ["Si", 0.2353, 0.9184, 0.3603], ["O", 0.5135, 0.5189, 0.5131], ["Si", 0.5949, 0.1123, 0.8047], ["O", 0.9597, 0.2076, 0.3917], ["O", 0.5973, 0.8044, 0.202], ["Be", 0.778, 0.766, 0.6443], ["Be", 0.3242, 0.3273, 0.7846], ["O", 0.2321, 0.5646, 0.3], ["O", 0.6699, 0.0871, 0.4641], ["O", 0.3593, 0.3818, 0.5874], ["Si", 0.5147, 0.6698, 0.6967], ["O", 0.0785, 0.3778, 0.4608], ["O", 0.8464, 0.0833, 0.5863], ["Si", 0.8022, 0.8129, 0.4297], ["O", 0.3915, 0.9505, 0.6652], ["Si", 0.3551, 0.802, 0.4157], ["O", 0.4706, 0.145, 0.8117], ["Si", 0.6393, 0.9449, 0.4392], ["O", 0.1663, 0.9969, 0.5056], ["O", 0.1254, 0.8633, 0.656], ["O", 0.7741, 0.395, 0.5055], ["Si", 0.0222, 0.978, 0.3456], ["O", 0.4902, 0.6116, 0.3263], ["O", 0.4862, 0.4175, 0.3811], ["Be", 0.3392, 0.3726, 0.3981], ["O", 0.9992, 0.9004, 0.8158], ["O", 0.9347, 0.573, 0.4418], ["O", 0.0193, 0.5089, 0.3607], ["Si", 0.2374, 0.3986, 0.6938], ["O", 0.1607, 0.8387, 0.7647], ["O", 0.0949, 0.7679, 0.3729], ["O", 0.6872, 0.1133, 0.6572], ["O", 0.6952, 0.6704, 0.7873], ["Be", 0.5796, 0.0914, 0.5038], ["Be", 0.7536, 0.6914, 0.738], ["Si", 0.0426, 0.8866, 0.7612], ["O", 0.2952, 0.7296, 0.813], ["O", 0.6457, 0.1143, 0.7483], ["O", 0.7294, 0.839, 0.2968], ["O", 0.9118, 0.9257, 0.3901], ["O", 0.0013, 0.5573, 0.2655], ["Si", 0.9159, 0.5453, 0.4998], ["O", 0.0647, 0.718, 0.8496], ["Be", 0.4319, 0.5942, 0.5216], ["Si", 0.9473, 0.1907, 0.3326], ["O", 0.1515, 0.2971, 0.6486], ["O", 0.6687, 0.6833, 0.4033], ["O", 0.9245, 0.91, 0.5487], ["Si", 0.0532, 0.626, 0.4012], ["O", 0.8843, 0.7702, 0.4663], ["Si", 0.1437, 0.7086, 0.8011], ["O", 0.7887, 0.1007, 0.3134], ["O", 0.3022, 0.9218, 0.3083], ["O", 0.5145, 0.7873, 0.6593], ["Be", 0.3324, 0.1042, 0.835], ["O", 0.2913, 0.4953, 0.39], ["O", 0.6703, 0.1821, 0.5607], ["Si", 0.2853, 0.9978, 0.6461], ["O", 0.3931, 0.5193, 0.678], ["Si", 0.5519, 0.7834, 0.5989], ["O", 0.7399, 0.2269, 0.8317], ["O", 0.1817, 0.0286, 0.3617], ["Be", 0.8884, 0.7753, 0.5202], ["O", 0.4325, 0.4667, 0.7998], ["O", 0.8738, 0.1023, 0.7162], ["O", 0.032, 0.1116, 0.318], ["Be", 0.2311, 0.5213, 0.4377], ["O", 0.8978, 0.6478, 0.5401], ["O", 0.262, 0.1907, 0.8154], ["Si", 0.1365, 0.4637, 0.5141], ["O", 0.4255, 0.0214, 0.5075], ["O", 0.8705, 0.3405, 0.7147], ["Si", 0.4392, 0.8038, 0.8456], ["O", 0.5974, 0.3842, 0.5744], ["Be", 0.8685, 0.5871, 0.5939], ["Si", 0.0563, 0.0457, 0.5233], ["O", 0.4023, 0.8146, 0.9022], ["Si", 0.0605, 0.4932, 0.3048], ["O", 0.2014, 0.6587, 0.4308], ["Si", 0.6724, 0.9391, 0.3217], ["O", 0.388, 0.2349, 0.5182], ["O", 0.019, 0.5992, 0.6837], ["Si", 0.8058, 0.7426, 0.291], ["O", 0.833, 0.6826, 0.2406], ["O", 0.2983, 0.1297, 0.675], ["O", 0.1245, 0.3812, 0.5625], ["O", 0.4627, 0.0632, 0.2358], ["O", 0.492, 0.6998, 0.7514], ["O", 0.2485, 0.2943, 0.7333], ["O", 0.6709, 0.6859, 0.6906], ["O", 0.0392, 0.5592, 0.7755], ["O", 0.2324, 0.9878, 0.8692], ["O", 0.3403, 0.9377, 0.4052], ["O", 0.5362, 0.9104, 0.2915], ["O", 0.9771, 0.8501, 0.9103], ["O", 0.0058, 0.3295, 0.2999], ["O", 0.0074, 0.1162, 0.4813], ["O", 0.7371, 0.8901, 0.462], ["O", 0.4317, 0.675, 0.5662], ["O", 0.2948, 0.5503, 0.4914], ["O", 0.6474, 0.9324, 0.3799], ["Be", 0.9367, 0.0202, 0.6953], ["O", 0.698, 0.7846, 0.5977], ["Si", 0.7203, 0.3511, 0.5616], ["O", 0.1244, 0.1479, 0.5696], ["O", 0.8435, 0.4387, 0.5989], ["Si", 0.0741, 0.8673, 0.8635], ["O", 0.304, 0.0317, 0.5882], ["Si", 0.5353, 0.6308, 0.7979], ["Si", 0.0643, 0.2288, 0.4371], ["Si", 0.3472, 0.6022, 0.343], ["Si", 0.9909, 0.7263, 0.6742], ["O", 0.5134, 0.7076, 0.8446], ["O", 0.4751, 0.8232, 0.4523], ["Be", 0.8573, 0.9474, 0.5962], ["Si", 0.7767, 0.1698, 0.7116], ["Si", 0.4668, 0.3836, 0.546], ["Be", 0.9217, 0.6197, 0.2469], ["Si", 0.7137, 0.0928, 0.5988], ["Be", 0.5172, 0.9452, 0.6549], ["O", 0.0658, 0.0205, 0.7294], ["Si", 0.3232, 0.0681, 0.5306], ["O", 0.3738, 0.751, 0.3628], ["Si", 0.5898, 0.57, 0.3604], ["O", 0.2137, 0.2536, 0.4217], ["O", 0.8623, 0.6768, 0.6357], ["O", 0.0568, 0.5503, 0.5202], ["O", 0.5672, 0.9402, 0.5931], ["Si", 0.0154, 0.4861, 0.7224], ["O", 0.9665, 0.8475, 0.3083], ["O", 0.3255, 0.7862, 0.2313], ["O", 0.9198, 0.7519, 0.7267], ["Si", 0.192, 0.301, 0.5921], ["H", 0.2809, 0.6957, 0.2473], ["H", 0.5017, 0.7838, 0.2069], ["H", 0.5256, 0.0778, 0.2093], ["H", 0.6336, 0.811, 0.2344], ["H", 0.164, 0.1464, 0.8235], ["H", 0.3992, 0.743, 0.923], ["H", 0.7286, 0.2696, 0.8605], ["H", 0.8776, 0.7928, 0.9053]]}, "structure_after_r2scan": {"lattice_angstrom": [[11.0, 0.0, 0.0], [-5.5, 9.526, 0.0], [0.0, 0.0, 27.481]], "sites_fractional": [["Mo", 0.1083, 0.6526, 0.0625], ["S", 0.7749, 0.3197, 0.0059], ["S", 0.775, 0.3191, 0.1196], ["Mo", 0.275, 0.9865, 0.0627], ["S", 0.9412, 0.6525, 0.0061], ["S", 0.9424, 0.6526, 0.1198], ["Mo", 0.1085, 0.1527, 0.0629], ["S", 0.7759, 0.8199, 0.0058], ["S", 0.7753, 0.8189, 0.1194], ["Mo", 0.2738, 0.4852, 0.0616], ["S", 0.9416, 0.1522, 0.006], ["S", 0.9416, 0.1527, 0.1197], ["Mo", 0.4409, 0.8196, 0.0621], ["S", 0.1069, 0.4856, 0.0053], ["S", 0.109, 0.486, 0.1192], ["Mo", 0.4421, 0.32, 0.0625], ["S", 0.109, 0.9869, 0.0063], ["S", 0.1086, 0.9862, 0.1199], ["Mo", 0.6087, 0.6531, 0.0624], ["S", 0.2746, 0.3179, 0.0054], ["S", 0.2754, 0.3205, 0.1191], ["Mo", 0.7749, 0.9857, 0.0629], ["S", 0.4417, 0.653, 0.0051], ["S", 0.4389, 0.6509, 0.1178], ["Mo", 0.6084, 0.1527, 0.0626], ["S", 0.2736, 0.8199, 0.0056], ["S", 0.2748, 0.8196, 0.119], ["Mo", 0.7748, 0.486, 0.063], ["S", 0.4419, 0.1529, 0.0057], ["S", 0.4419, 0.1534, 0.1193], ["Mo", 0.9422, 0.8198, 0.0628], ["S", 0.6091, 0.4863, 0.0058], ["S", 0.608, 0.4869, 0.1196], ["Mo", 0.9415, 0.3192, 0.0626], ["S", 0.6091, 0.9866, 0.0058], ["S", 0.6071, 0.9851, 0.1195], ["O", 0.1603, 0.4713, 0.7131], ["O", 0.5537, 0.9554, 0.8232], ["O", 0.903, 0.9283, 0.6504], ["O", 0.7292, 0.6046, 0.3229], ["Be", 0.2218, 0.1482, 0.7123], ["Si", 0.4212, 0.9296, 0.2671], ["Si", 0.2476, 0.9235, 0.3605], ["O", 0.526, 0.5217, 0.5126], ["Si", 0.5992, 0.1112, 0.8034], ["O", 0.9702, 0.2099, 0.3906], ["O", 0.5784, 0.7517, 0.2062], ["Be", 0.7877, 0.7685, 0.6438], ["Be", 0.3306, 0.3301, 0.7845], ["O", 0.2432, 0.5716, 0.2988], ["O", 0.68, 0.0899, 0.4632], ["O", 0.3702, 0.3834, 0.5864], ["Si", 0.5243, 0.6735, 0.6962], ["O", 0.0882, 0.3801, 0.4598], ["O", 0.8582, 0.0861, 0.5858], ["Si", 0.8118, 0.8155, 0.4286], ["O", 0.4018, 0.9532, 0.6632], ["Si", 0.3656, 0.8054, 0.4154], ["O", 0.4719, 0.14, 0.8092], ["Si", 0.6503, 0.9482, 0.4378], ["O", 0.1764, 0.9989, 0.5046], ["O", 0.1349, 0.8644, 0.6552], ["O", 0.7854, 0.3978, 0.505], ["Si", 0.0324, 0.98, 0.3447], ["O", 0.5017, 0.6179, 0.3254], ["O", 0.4954, 0.4208, 0.3792], ["Be", 0.3492, 0.3773, 0.3963], ["O", 0.0031, 0.8985, 0.815], ["O", 0.9471, 0.5767, 0.4411], ["O", 0.0311, 0.5122, 0.3599], ["Si", 0.2473, 0.4015, 0.6931], ["O", 0.1679, 0.8391, 0.7642], ["O", 0.1072, 0.7719, 0.3724], ["O", 0.6966, 0.1137, 0.6563], ["O", 0.703, 0.6722, 0.7868], ["Be", 0.5896, 0.0929, 0.5029], ["Be", 0.7615, 0.6928, 0.7376], ["Si", 0.0504, 0.8875, 0.7611], ["O", 0.3022, 0.7303, 0.8131], ["O", 0.6535, 0.1155, 0.7471], ["O", 0.743, 0.8444, 0.2962], ["O", 0.9218, 0.9285, 0.3892], ["O", 0.01, 0.56, 0.2646], ["Si", 0.9274, 0.548, 0.4989], ["O", 0.0701, 0.7181, 0.8491], ["Be", 0.4432, 0.5961, 0.5204], ["Si", 0.9588, 0.194, 0.3312], ["O", 0.1629, 0.2998, 0.6478], ["O", 0.6769, 0.6862, 0.4027], ["O", 0.9346, 0.9122, 0.5477], ["Si", 0.0653, 0.6294, 0.4002], ["O", 0.8935, 0.7721, 0.4652], ["Si", 0.1509, 0.7096, 0.8012], ["O", 0.8002, 0.1051, 0.3122], ["O", 0.3179, 0.9288, 0.3092], ["O", 0.524, 0.79, 0.6582], ["Be", 0.3367, 0.1038, 0.8344], ["O", 0.3003, 0.4985, 0.3881], ["O", 0.6831, 0.1853, 0.5602], ["Si", 0.2942, 0.0002, 0.6455], ["O", 0.4031, 0.5226, 0.6774], ["Si", 0.5619, 0.7853, 0.598], ["O", 0.7426, 0.2286, 0.8302], ["O", 0.1917, 0.0318, 0.3616], ["Be", 0.8993, 0.7777, 0.5191], ["O", 0.4392, 0.4703, 0.7988], ["O", 0.8816, 0.1019, 0.7155], ["O", 0.0424, 0.1136, 0.317], ["Be", 0.2412, 0.5233, 0.4362], ["O", 0.9101, 0.6512, 0.5394], ["O", 0.2691, 0.1939, 0.8154], ["Si", 0.1477, 0.4655, 0.5129], ["O", 0.4362, 0.0239, 0.5081], ["O", 0.8803, 0.3415, 0.7138], ["Si", 0.4464, 0.8055, 0.8459], ["O", 0.6065, 0.3832, 0.5736], ["Be", 0.8807, 0.5909, 0.5932], ["Si", 0.0665, 0.0481, 0.5223], ["O", 0.4091, 0.8193, 0.9018], ["Si", 0.0713, 0.4973, 0.3036], ["O", 0.2125, 0.661, 0.4304], ["Si", 0.6843, 0.9431, 0.3204], ["O", 0.3975, 0.2373, 0.5168], ["O", 0.027, 0.6012, 0.6834], ["Si", 0.817, 0.7458, 0.2898], ["O", 0.8424, 0.6863, 0.2393], ["O", 0.307, 0.131, 0.6751], ["O", 0.1361, 0.384, 0.5615], ["O", 0.4773, 0.0747, 0.2379], ["O", 0.5015, 0.7042, 0.7507], ["O", 0.2573, 0.2969, 0.7328], ["O", 0.6806, 0.69, 0.6901], ["O", 0.0475, 0.5599, 0.775], ["O", 0.2356, 0.9879, 0.8683], ["O", 0.3505, 0.9414, 0.4061], ["O", 0.5481, 0.9133, 0.2901], ["O", 0.9802, 0.8487, 0.9099], ["O", 0.0197, 0.3339, 0.2992], ["O", 0.0179, 0.1188, 0.4803], ["O", 0.7482, 0.8941, 0.461], ["O", 0.442, 0.6762, 0.5652], ["O", 0.306, 0.5507, 0.4901], ["O", 0.6583, 0.936, 0.3788], ["Be", 0.9469, 0.0218, 0.6947], ["O", 0.7082, 0.787, 0.5971], ["Si", 0.7318, 0.3537, 0.5611], ["O", 0.1344, 0.1501, 0.5686], ["O", 0.8546, 0.4423, 0.5984], ["Si", 0.0774, 0.8665, 0.8634], ["O", 0.3113, 0.036, 0.5877], ["Si", 0.5436, 0.6343, 0.7976], ["Si", 0.0746, 0.2314, 0.436], ["Si", 0.3583, 0.608, 0.3416], ["Si", 0.9996, 0.7288, 0.6739], ["O", 0.5208, 0.7096, 0.8444], ["O", 0.4865, 0.826, 0.4517], ["Be", 0.869, 0.9502, 0.5955], ["Si", 0.7853, 0.1707, 0.7112], ["Si", 0.4778, 0.3853, 0.5449], ["Be", 0.9292, 0.6206, 0.2445], ["Si", 0.725, 0.0949, 0.598], ["Be", 0.5286, 0.9491, 0.6538], ["O", 0.0752, 0.022, 0.729], ["Si", 0.3329, 0.071, 0.53], ["O", 0.3848, 0.7557, 0.3624], ["Si", 0.5999, 0.5739, 0.3591], ["O", 0.2252, 0.2588, 0.4211], ["O", 0.8716, 0.6788, 0.6351], ["O", 0.0679, 0.5521, 0.5194], ["O", 0.5791, 0.9427, 0.5914], ["Si", 0.0245, 0.4881, 0.7219], ["O", 0.9779, 0.8491, 0.3077], ["O", 0.3364, 0.7969, 0.2304], ["O", 0.9276, 0.7542, 0.726], ["Si", 0.2029, 0.3032, 0.5912], ["H", 0.2891, 0.7055, 0.2458], ["H", 0.494, 0.7571, 0.2106], ["H", 0.5251, 0.088, 0.2074], ["H", 0.6377, 0.805, 0.233], ["H", 0.1734, 0.1544, 0.8261], ["H", 0.4153, 0.7573, 0.9251], ["H", 0.7336, 0.2676, 0.8603], ["H", 0.8803, 0.7915, 0.9059]]}, "definitions": "The barrier for holes is the channel's valence edge less the insulator's, and that for electrons is the insulator's conduction edge less the channel's. By our own rule, the glass's valence edge passes over one filled level for every 20 anions, which in oxides usually puts it 0.2 to 0.7 eV under the highest, and with nitrogen can put it further. Its conduction edge passes over up to as many empty levels that are spread over fewer than ten atoms.", "run_times": ["r²SCAN and HSE06 on the channel in our DFT code, 2 runs (3 to 12 atoms): 8 to 30 s each on 16 vCPUs (AMD EPYC, Intel Xeon).", "melt, quench and vibrations of the glass with PET-MAD, 6 runs (124 atoms): 3,229 to 3,577 s each on 4 vCPUs (AMD EPYC).", "r²SCAN relaxation of the glass in our DFT code, 6 runs (124 atoms): 152 to 653 s each on 16 vCPUs (AMD EPYC).", "levels of the glass in our DFT code, once with HSE06 and twice with dielectric-dependent PBE0, 6 runs (124 atoms): 196 to 462 s each on 16 vCPUs (AMD EPYC, Intel Xeon).", "melt and quench of the film with PET-MAD, 16 runs (147 atoms): 2,085 to 3,299 s each on 4 vCPUs (AMD EPYC).", "relaxation of the sheet on the film with PET-MAD and D3, 16 runs (183 atoms): 360 to 866 s each on 4 vCPUs (AMD EPYC).", "r²SCAN+rVV10 relaxation of the stack in our DFT code, 16 runs (183 atoms): 58 to 315 s each on 16 vCPUs (AMD EPYC, Intel Xeon)."]}